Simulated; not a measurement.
{"formula": "W2MoS6", "space_group": "P3m1", "property": "refractive index and optical absorption", "method": {"name": "r²SCAN+rVV10 by independent particles, moved to HSE06's gap, without excitons, local fields, phonons or spin–orbit coupling", "program": "dft", "known_error": "In our tests on 54 crystals with direct gaps over 1.2 eV, it missed the refractive index measured below the gap by 3% on average, while Abbe numbers were about a quarter too high, and absorption near the edge was often only half the measured."}, "notes": ["Local fields would lower the index and the absorption most for light polarised perpendicular to its layers. In our tests on four layered semiconductors, that index less the one within the layers was 0.2 to 0.6 too high, so a large birefringence may be half the real one, and a small one many times too small or of the wrong sign. If p, d or f levels of W form a band edge, spin–orbit coupling mixes them, which can brighten a weak or forbidden transition, though not one that parity forbids, and can shrink the spread between polarisations.", "The onsets share the error of HSE06's gap. In our tests on 150 semiconductors to which it gave 1 to 4 eV, HSE06 missed the measured gap by 0.3 eV on average, and was up to about 1 eV too narrow in ionic ones."], "caution": "Some of these results are doubtful; see the notes after them.", "values": {"refractive_index_at_long_wavelengths": 3.3, "electronic_permittivity": 10.9, "refractive_index_at_589_nm": 4.0, "refractive_index_at_589_nm_by_polarisation": {"across c": 4.43, "along c": 2.95}, "birefringence_at_long_wavelengths": 0.752, "birefringence_at_589_nm": 1.475, "abbe_number": null, "onset_of_direct_absorption_at_1_per_μm_eV": 2.13, "onset_above_band_gap_eV": 0.75, "onset_of_direct_absorption_at_10_per_μm_eV": 2.33, "direct_absorption_at_589_nm_per_μm": 0.31, "efficiency_of_an_ideal_solar_cell_0.5_μm_thick_by_direct_absorption_percent": 12.3}, "structure": {"cell": {"a": 3.17, "c": 19.295}, "sites": [["W", "1a", 0, 0, 0], ["W", "1b", "1/3", "2/3", 0.3237], ["Mo", "1a", 0, 0, 0.6467], ["S", "1a", 0, 0, 0.2427], ["S", "1a", 0, 0, 0.4047], ["S", "1b", "1/3", "2/3", 0.081], ["S", "1b", "1/3", "2/3", 0.566], ["S", "1b", "1/3", "2/3", 0.7274], ["S", "1b", "1/3", "2/3", 0.919]], "relaxed_in": "r²SCAN+rVV10", "starting_structure": "a calculated one from the Alexandria database"}, "ground_state": {"method": "r²SCAN+rVV10", "program": "dft", "energy_above_hull_meV_per_atom": 8, "magnetic_order": "none"}, "notes_on_the_results": {"notes": ["Every transition is moved up by 0.32 eV, which makes the least direct gap 1.88 eV, as in HSE06. The band gap in HSE06 is 1.38 eV, and without phonons nothing is absorbed between the two.", "The transition across r²SCAN+rVV10's least direct gap, at H, is weak: its Kane energy 2|p|²/m is 0.06 eV, as a mean over polarisations (0.10 across c and 0.00 along c). The first transition at that point whose mean Kane energy is 1 eV or more lies 0.27 eV higher.", "Some polarisation reaches 1 per μm at 2.13 eV, and at 2.83 eV all of them do, a spread of 0.70 eV. By axis, it is first reached at 2.13 eV across c and 2.83 eV along c.", "Up to 9 eV, the mean ε₂, smoothed, has peaks of 17 at 3.3 eV and 12 at 5.5 eV.", "Light of 589 nm lies above the direct gap, so the index there is the real part of a complex one, which we haven't tested and which can change fast with the wavelength. The mean index rises by 0.3195 from 656 to 486 nm, for an Abbe number of 9.4, which doesn't count, since the crystal absorbs at or near those wavelengths.", "Sunlight (AM1.5G) offers 33.7 mA/cm² above the band gap of 1.38 eV, of which a film 500 nm thick on a mirror, with no reflection at its front, absorbs 12.7 by direct transitions. With only the radiative loss of a perfect absorber with that gap, a film's efficiency would be 12.3%. With so indirect a gap a real film also absorbs with a phonon's help, as silicon does, and could be far more efficient.", "Spin–orbit coupling, which is left out, narrows the least direct gap by 0.23 eV, and may move the onsets by as much. The absorption at 589 nm could then be much stronger.", "The remaining notes are on the crystal's structure and ground state.", "At its size, the gap in r²SCAN+rVV10 is typically 20 to 40% too narrow, by our tests, and can be under half the real one."]}, "run_times": {"this_property": ["HSE06 single point with band energies (9 atoms, 144 k-points, bands at 3 k-points): 40 s on 16 vCPUs (AMD EPYC).", "r²SCAN+rVV10 single point with independent-particle optics, 2 runs (9 atoms, 144 k-points): 29 s (1 k-point for the optics, 30 empty bands) and 3.2 min (49 empty bands) on 4 vCPUs (AMD EPYC).", "Together these used 25 vCPU-minutes."]}}